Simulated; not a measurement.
{"formula": "KLiSnSe2", "space_group": "C2/m", "property": "electric field gradients and quadrupole couplings", "method": {"name": "r²SCAN+rVV10", "program": "dft", "known_error": "In our tests on 74 crystals, 83 quadrupole couplings of various elements lay typically 10% from the measured ones, and within 25% four times in five, though small ones can be far off."}, "notes": ["The gradients are for atoms at rest. Vzz is the tensor's principal value of largest size. A coupling is the size of eQVzz/h, for the isotope's tabulated quadrupole moment Q (Stone, IAEA, INDC(NDS)-0833, 2021). A site's number counts its element's sites in the structure's order.", "Spin–orbit coupling is left out, which can move the gradients at and beside Sn. In our tests it moved some heavy elements' by next to nothing, and Bi's in Bi₂Se₃ by over half.", "The remaining notes are on the crystal's structure and ground state.", "The gap in r²SCAN+rVV10 is typically 20 to 30% too narrow, by our tests."], "caution": "The crystal's structure or ground state is in some doubt; see the notes after the results.", "values": {"sites": {"K": {"Vzz_1e21_V_per_m2": -2.24, "asymmetry": 0.29, "isotope": "39K", "quadrupole_coupling_size_MHz": 3.26, "highest_NQR_line_MHz": 1.65}, "Li": {"Vzz_1e21_V_per_m2": 0.048, "asymmetry": 0.61, "Vzz_axis": "towards a neighbouring Se", "isotope": "7Li", "quadrupole_coupling_size_MHz": 0.047, "highest_NQR_line_MHz": 0.025}, "Sn": {"Vzz_1e21_V_per_m2": -15.5, "asymmetry": 0.33}, "Se1": {"Vzz_1e21_V_per_m2": -22.2, "asymmetry": 0.46}, "Se2": {"Vzz_1e21_V_per_m2": 21.0, "asymmetry": 0.02}}}, "structure": {"cell": {"a": 15.372, "b": 4.121, "c": 9.262, "beta": 105.33}, "sites": [["K", "4i", 0.1438, 0, 0.2571], ["Li", "4i", 0.2005, 0, 0.9087], ["Sn", "4i", 0.4386, 0, 0.3165], ["Se", "4i", 0.1639, 0, 0.6219], ["Se", "4i", 0.37, 0, 1.0218]], "relaxed_in": "r²SCAN+rVV10", "starting_structure": "a calculated one from the Alexandria database"}, "ground_state": {"method": "r²SCAN+rVV10", "program": "dft", "energy_above_hull_meV_per_atom": 48, "magnetic_order": "none"}, "notes_on_the_results": {"notes": ["The remaining notes are on the crystal's structure and ground state.", "The crystal's relaxation moved far from the starting structure."]}, "run_times": {"this_property": ["r²SCAN+rVV10 single point with electric field gradients (10 atoms, 144 k-points): 18 s on 16 vCPUs (Intel Xeon)."]}}